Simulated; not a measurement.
{"series": "SiH3Cl* → SiH3* + Cl* on MnP-type RhSi(011)", "what_changes": "the layer that covers the face", "about": "These values are gathered from the members' own records, and the series may have further members that aren't given here. A pair of members is compared in the methods that have both. The methods disagree on it if two put it in opposite orders, each by more than any stated margin, and it's otherwise too close to tell if one is within that margin. Signs are counted likewise. A percentage is null where the mean size is within the margin. Agreement between methods doesn't show that they're right.", "quantities": [{"quantity": "the top above the free molecule, in eV", "methods_and_checks": ["Plane-wave PAW DFT. rev-vdW-DF2 made the structures and vibrations, from starts that learned potentials proposed, and r²SCAN+rVV10, optB88-vdW and RPBE are single points on those structures. optB88-vdW is close kin to rev-vdW-DF2, so their agreement shows little. RPBE has no dispersion, so it binds large fragments too weakly, to the slab and to each other. A star marks what is adsorbed. Energies are electronic, with no zero-point energy unless they say so. PET-MAD ran with D3 dispersion. A covered cell keeps its whole layer, and no barrier to getting through that is counted. Against 15 barriers of small molecules on Ru, Rh, Ir and NiAl, derived from measurements (three are those of functionals that match molecular beams, one of them RPBE), the mean absolute error was 0.41 eV (46% of the mean size) in rev-vdW-DF2, 0.50 (55%) in r²SCAN+rVV10, 0.35 (39%) in optB88-vdW and 0.16 (18%) in RPBE. On average rev-vdW-DF2 put the 7 from the gas 0.56 eV (77%) too low, the 5 splittings on the surface 0.29 eV (31%) too low and the 3 recombinations 0.28 eV (22%) too high. In rev-vdW-DF2, 29 differences between them of over 0.2 eV (0.87 on average) were 58% off, and 86% had the right sign. So rev-vdW-DF2 missed our pass mark (0.2 eV and 25%, with differences under 50% off and 85% right in sign). RPBE met it. Trends between faces are barely tested. No measured case had a halogen, a precursor or a large ligand, or was on Mo or a silicide. That check is of clean faces. Among spectators only two values were checked, water's binding among O on Ru and CO's barrier to burning among O on Rh (with 0.44 of a layer, against the measured 0.5), and the mean absolute error was 0.18 eV (20% of the mean size) in rev-vdW-DF2, 0.33 (37%) in r²SCAN+rVV10, 0.18 (21%) in optB88-vdW and 0.27 (30%) in RPBE. These are too few for a pass."], "members": [{"member": "none", "note": "The saddle's mode hardly changes the reacting Si–Cl distance, so it's mainly another motion, such as a turn, a slide or an approach to the slab.", "rev-vdW-DF2": -0.61, "r²SCAN+rVV10": -0.68, "optB88-vdW": -0.54, "RPBE": 0.12}, {"member": "PF3*, 7 in the cell, or 4.4 a nm²", "note": "Its own record lists doubts.", "rev-vdW-DF2": 1.07, "r²SCAN+rVV10": 1.0, "optB88-vdW": 0.99, "RPBE": 2.51}, {"member": "Cl*, 14 in the cell, or 8.8 a nm²", "note": "Its own record lists doubts.", "rev-vdW-DF2": 1.22, "r²SCAN+rVV10": 1.34, "optB88-vdW": 1.24, "RPBE": 2.88}, {"member": "F*, 16 in the cell, or 10.1 a nm²", "note": "Its own record lists doubts. ", "r²SCAN+rVV10": 2.82, "optB88-vdW": 2.77, "RPBE": 4.13}, {"member": "Si*, 20 in the cell, or 12.6 a nm²", "note": "Its own record lists doubts.", "rev-vdW-DF2": 0.11, "r²SCAN+rVV10": 0.1, "optB88-vdW": 0.11, "RPBE": 0.89}]}]}